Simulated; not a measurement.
{"formula": "NaLi3Zn4F12", "space_group": "Im-3", "property": "refractive index and optical absorption", "method": {"name": "r²SCAN by independent particles, moved to HSE06's gap, without excitons, local fields, phonons or spin–orbit coupling", "program": "dft", "known_error": "In our tests on 54 crystals with direct gaps over 1.2 eV, it missed the refractive index measured below the gap by 3% on average, while Abbe numbers were about a quarter too high, and absorption near the edge was often only half the measured."}, "notes": ["The onsets rest on HSE06's gap, which is too narrow in such halides, and leave out excitons, which lower a real edge and so take back part of that error. In our tests on five, that gap lay from 1.5 eV under the measured edge of absorption to 0.3 above it.", "The remaining notes are on the crystal's structure and ground state.", "The gap of a halide in r²SCAN is typically 25 to 35% too narrow, by our tests."], "structure": {"cell": {"a": 7.551}, "sites": [["Na", "2a", 0, 0, 0], ["Li", "6b", 0, 0.5, 0.5], ["Zn", "8c", 0.25, 0.25, 0.25], ["F", "24g", 0, 0.1756, 0.3095]], "relaxed_in": "r²SCAN", "starting_structure": "a calculated one from the Alexandria database"}, "values": {"refractive_index_at_long_wavelengths": 1.45, "electronic_permittivity": 2.11, "refractive_index_at_589_nm": 1.46, "abbe_number": 93, "onset_of_direct_absorption_at_1_per_μm_eV": 8.25, "onset_above_band_gap_eV": 1.66, "onset_of_direct_absorption_at_10_per_μm_eV": 8.53, "direct_absorption_at_589_nm_per_μm": 0, "efficiency_of_an_ideal_solar_cell_0.5_μm_thick_by_direct_absorption_percent": 0.0}, "ground_state": {"method": "r²SCAN", "program": "dft", "energy_above_hull_meV_per_atom": 34, "magnetic_order": "none"}, "notes_on_the_results": {"notes": ["Every transition is moved up by 1.78 eV, which makes the least direct gap 6.66 eV, as in HSE06. The band gap in HSE06 is 6.59 eV, and without phonons nothing is absorbed between the two.", "The transition across r²SCAN's least direct gap, at Γ, is forbidden or nearly so: its Kane energy 2|p|²/m is under 0.01 eV. The first transition at that point whose mean Kane energy is 1 eV or more lies 1.70 eV higher.", "Direct absorption that is under 1 per μm, but can still matter in a thick piece, begins at the least direct gap of 6.66 eV.", "Up to 14 eV, the mean ε₂, smoothed by 0.1 eV, has peaks of 1.2 at 11.0 eV and 1.2 at 12.2 eV."]}, "run_times": {"this_property": ["HSE06 single point with band energies (20 atoms, 3×3×3 k-mesh, bands at 2 k-points): 11 s on 16 vCPUs (Intel Xeon).", "r²SCAN single point with independent-particle optics (20 atoms, 5×5×5 k-mesh, 127 bands, k·p interpolation between the k-points): 56 s on 4 vCPUs (Intel Xeon).", "r²SCAN single point with independent-particle optics (20 atoms, 5×5×5 k-mesh, 1 k-point for the optics, 35 empty bands): 17 s on 4 vCPUs (Intel Xeon).", "Together these used 7.8 vCPU-minutes."]}}